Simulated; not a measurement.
{"material": "amorphous Hf₄₈Si₃₅Al₁₇ oxide", "family": "amorphous high-κ oxides", "design": {"base": "Hf", "second": "Al", "second_percent": 17, "third": "Si", "third_percent": 35, "fourth": null, "fourth_percent": 0, "nitrogen": 0}, "nominal_atomic_percent": {"Al": 5.83, "Hf": 16.47, "O": 65.69, "Si": 12.01}, "method": "One cell of this glass, which learned potentials quenched from the melt and DFT then relaxed. One cell's values scatter about the glass's. Springs kept the hot anions from pairing. So fast a quench leaves more disorder than a real glass has, and the composition may really crystallise or unmix. VASP then calculated the cells in r²SCAN+rVV10 at one k-point, without spin. A cell counts as relaxed if no force is over 0.15 eV/Å. A learned potential proposes how the ions follow a strain or a field, and directions in which it slides are pinned. That can leave one cell's modulus a fifth too high. The moduli are Voigt's averages, an upper bound. Neighbours are counted within 1.32 times the cation's usual distance to its three nearest anions, and their means are over the cations. The mean bond length averages each kind of bond's median. The formation energy is from the elements' crystals and molecules, whose runs had their own cutoff and k-meshes, with no correction. The electrons' responses are plain r²SCAN's. The spectrum is of independent electrons on a finer mesh, with the empty bands raised by HSE06's shift. Tauc's line is fitted where α is 30,000 to 200,000 per cm, and no gap is given where it ends well below the cells' lowest transitions. The index is at 633 nm, from ε∞ in a finite field, with that spectrum's dispersion.", "check_against_measurements": {"summary": "Against measurements on dense films and bulk glasses of oxides and oxynitrides, this method's mean error, and its root-mean-square error in a change, were: density 1% low and 5% (45 cases); Young's modulus 18% low and 21% (29 cases); index 1% high and 3% (34 cases); dielectric constant κ 3% low and 37% (76 cases); Tauc gap 13% low and 23% (31 cases, and 1 with no value). Over amorphous materials of all sorts, they were 1% high and 2% for 50 bond lengths, and 1% high and 13% for 53 coordination numbers. No formation energy or thermal conductivity was compared.", "properties": {"density": {"bar": "met", "least_change_taken_as_resolved": "12%"}, "Young's modulus": {"bar": "missed, with an error in a change of 21% (23% among films), against a bar of 11% and 64% for predicting no change", "least_change_taken_as_resolved": "26%"}, "refractive index": {"bar": "missed, with an error in a change of 4.1% among films, against a bar of 3.5% and 19% for predicting no change", "least_change_taken_as_resolved": "7%"}, "dielectric constant κ": {"bar": "missed, with an error in a change of 37% (45% among films), against a bar of 15% and 90% for predicting no change", "least_change_taken_as_resolved": "57%"}, "Tauc gap": {"bar": "missed, with an error in a change of 23%, against a bar of 9% and 39% for predicting no change", "least_change_taken_as_resolved": "26%"}, "mean bond length": {"bar": "missed, with an error in a change of 2.7% among films, against a bar of 2% and 22% for predicting no change", "least_change_taken_as_resolved": "4%"}, "mean coordination number": {"bar": "missed, with an error in a change of 13% (15% among films), against a bar of 10% and 69% for predicting no change", "least_change_taken_as_resolved": "17%"}}}, "atoms_in_the_cell": {"Al": 6, "Hf": 16, "O": 65, "Si": 12}, "density_g_per_cm3": 5.977, "youngs_modulus_gpa": 123.065, "mean_coordination": 5.118, "mean_bond_length_angstrom": 1.933, "formation_energy_ev_per_atom": -3.342, "static_dielectric_constant": 10.348, "refractive_index": 1.828, "tauc_gap_ev": 5.953, "bulk_modulus_gpa": 89.169, "shear_modulus_gpa": 48.452, "electronic_dielectric_constant": 3.268, "hse06_gap_between_levels_at_gamma_ev": 5.825, "failures": [], "structure_from_the_learned_potential": {"cubic_cell_side_angstrom": 10.721, "positions_angstrom": {"Al": [[0.058, 5.13, 3.049], [4.333, 8.764, 3.358], [8.46, 2.743, 0.322], [10.123, 6.735, 10.132], [2.833, 4.516, 1.516], [4.922, 3.184, 3.114]], "Hf": [[7.291, 6.561, 8.88], [1.888, 1.128, 8.034], [4.048, 4.033, 6.625], [6.964, 2.342, 5.437], [3.727, 0.854, 5.373], [5.515, 7.286, 6.181], [9.32, 6.437, 5.919], [9.533, 9.658, 8.459], [7.622, 9.161, 3.743], [2.156, 7.515, 1.396], [9.878, 1.857, 3.357], [9.359, 3.236, 8.05], [3.184, 8.989, 8.057], [3.906, 6.032, 9.307], [1.881, 7.007, 5.034], [6.239, 3.107, 8.966]], "O": [[4.9, 2.26, 10.302], [5.874, 8.327, 4.313], [10.444, 10.206, 6.79], [9.546, 4.749, 6.769], [4.223, 8.255, 9.825], [1.283, 1.163, 10.215], [7.679, 4.685, 8.68], [2.191, 7.299, 8.813], [6.557, 3.859, 3.618], [2.535, 5.128, 7.808], [2.932, 7.634, 3.392], [7.712, 0.744, 3.992], [4.58, 4.277, 8.631], [8.048, 5.841, 4.525], [0.345, 2.282, 7.851], [1.235, 9.789, 8.848], [5.19, 9.295, 7.362], [5.447, 10.388, 0.042], [6.012, 3.276, 6.938], [4.488, 8.437, 1.636], [5.835, 0.941, 8.49], [8.386, 7.983, 2.366], [8.511, 6.402, 0.066], [3.315, 2.189, 7.185], [4.724, 4.378, 1.694], [10.101, 3.148, 10.524], [4.713, 2.647, 4.868], [9.171, 4.649, 2.442], [9.29, 7.718, 8.81], [5.981, 0.546, 5.969], [1.043, 8.778, 4.932], [0.363, 7.278, 0.698], [2.63, 10.444, 6.715], [1.96, 3.502, 0.408], [7.526, 7.073, 6.868], [5.746, 5.765, 10.336], [0.192, 5.554, 9.113], [3.383, 7.722, 6.346], [3.468, 0.152, 9.162], [10.353, 0.19, 4.212], [6.742, 6.051, 1.946], [7.704, 9.994, 7.831], [2.068, 1.822, 4.821], [8.341, 2.105, 6.806], [3.967, 10.312, 3.96], [0.32, 1.769, 1.779], [1.598, 5.586, 2.35], [4.958, 5.561, 5.64], [8.318, 1.715, 1.785], [9.121, 8.74, 5.085], [8.683, 3.175, 4.435], [8.042, 2.186, 9.434], [6.89, 10.106, 2.144], [0.027, 6.273, 4.37], [10.016, 10.175, 10.336], [7.036, 3.762, 0.5], [3.121, 6.017, 0.442], [5.623, 1.719, 2.428], [6.729, 8.11, 0.144], [2.434, 4.57, 5.22], [0.488, 3.516, 3.747], [3.06, 3.365, 2.956], [5.405, 6.789, 8.137], [0.624, 6.814, 6.77], [1.804, 9.481, 0.798]], "Si": [[0.754, 2.478, 0.393], [6.253, 10.522, 7.391], [10.489, 9.687, 5.26], [8.049, 4.507, 3.644], [6.053, 4.94, 0.968], [6.994, 0.95, 2.479], [7.646, 7.189, 1.204], [1.282, 6.119, 8.076], [4.81, 0.77, 9.795], [2.042, 3.32, 4.247], [5.224, 8.814, 0.258], [0.928, 10.243, 10.431]]}}, "structure_relaxed_by_dft": {"cubic_cell_side_angstrom": 10.688, "positions_angstrom": {"Al": [[0.045, 5.134, 3.017], [4.351, 8.733, 3.352], [8.434, 2.739, 0.321], [10.101, 6.711, 10.107], [2.836, 4.517, 1.522], [4.892, 3.174, 3.109]], "Hf": [[7.269, 6.548, 8.86], [1.855, 1.105, 7.992], [4.022, 4.014, 6.61], [6.94, 2.344, 5.404], [3.716, 0.841, 5.361], [5.498, 7.25, 6.163], [9.294, 6.449, 5.899], [9.529, 9.645, 8.443], [7.625, 9.136, 3.751], [2.178, 7.509, 1.411], [9.836, 1.838, 3.345], [9.326, 3.251, 8.024], [3.166, 8.948, 8.023], [3.892, 6.015, 9.278], [1.894, 6.925, 5.005], [6.218, 3.089, 8.922]], "O": [[4.865, 2.265, 10.265], [5.874, 8.306, 4.312], [10.454, 10.196, 6.769], [9.513, 4.745, 6.733], [4.206, 8.232, 9.792], [1.278, 1.17, 10.167], [7.654, 4.666, 8.649], [2.171, 7.265, 8.797], [6.518, 3.859, 3.624], [2.522, 5.102, 7.779], [2.964, 7.601, 3.399], [7.701, 0.742, 3.981], [4.571, 4.27, 8.601], [8.006, 5.847, 4.514], [0.34, 2.298, 7.829], [1.21, 9.746, 8.837], [5.173, 9.261, 7.337], [5.433, 10.366, 0.037], [5.982, 3.264, 6.91], [4.483, 8.407, 1.631], [5.809, 0.935, 8.458], [8.394, 7.97, 2.362], [8.491, 6.375, 0.067], [3.303, 2.165, 7.168], [4.706, 4.367, 1.696], [10.069, 3.151, 10.494], [4.686, 2.639, 4.856], [9.126, 4.663, 2.415], [9.278, 7.702, 8.782], [5.959, 0.544, 5.938], [1.057, 8.718, 4.909], [0.381, 7.247, 0.702], [2.611, 10.392, 6.678], [1.955, 3.507, 0.416], [7.499, 7.058, 6.857], [5.728, 5.753, 10.307], [0.17, 5.516, 9.078], [3.372, 7.672, 6.334], [3.442, 0.139, 9.123], [10.313, 0.152, 4.171], [6.718, 6.051, 1.951], [7.697, 9.96, 7.782], [2.043, 1.818, 4.819], [8.311, 2.113, 6.777], [3.967, 10.28, 3.938], [0.318, 1.744, 1.769], [1.616, 5.588, 2.377], [4.933, 5.529, 5.61], [8.293, 1.698, 1.772], [9.107, 8.694, 5.11], [8.656, 3.175, 4.401], [8.016, 2.174, 9.408], [6.854, 10.053, 2.154], [0.015, 6.257, 4.349], [9.974, 10.156, 10.338], [7.02, 3.753, 0.516], [3.129, 6.007, 0.457], [5.605, 1.715, 2.429], [6.72, 8.087, 0.133], [2.391, 4.572, 5.201], [0.464, 3.511, 3.704], [3.042, 3.358, 2.955], [5.387, 6.774, 8.118], [0.622, 6.796, 6.744], [1.816, 9.467, 0.815]], "Si": [[0.754, 2.477, 0.394], [6.24, 10.486, 7.36], [10.487, 9.641, 5.243], [8.012, 4.516, 3.624], [6.036, 4.931, 0.972], [6.969, 0.936, 2.468], [7.642, 7.175, 1.205], [1.265, 6.088, 8.049], [4.774, 0.773, 9.76], [2.005, 3.311, 4.229], [5.214, 8.791, 0.251], [0.921, 10.222, 10.423]]}}, "run_times": ["melt and quench on the learned potential PET-MAD-S 1.6 (with VASP's single points, to correct its pressure), 6 runs (99 to 102 atoms): 3,233 to 9,549 s each on 4 vCPUs (AMD EPYC, Intel Xeon).", "r²SCAN+rVV10 relaxation in VASP, 6 runs (99 to 102 atoms): 239 to 411 s each on 16 vCPUs (AMD EPYC, Intel Xeon).", "r²SCAN response to a field in VASP, 4 runs (99 to 102 atoms): 701 to 1,880 s each on 16 vCPUs (AMD EPYC, Intel Xeon).", "r²SCAN+rVV10 force constants in VASP, 4 runs (99 to 102 atoms): 400 to 926 s each on 16 vCPUs (AMD EPYC).", "r²SCAN+rVV10 elastic constants in VASP, 6 runs (99 to 102 atoms): 681 to 2,425 s each on 16 vCPUs (AMD EPYC, Intel Xeon).", "HSE06 levels in VASP, 4 runs (99 to 102 atoms): 122 to 245 s each on 16 vCPUs (AMD EPYC, Intel Xeon).", "r²SCAN optical spectrum in VASP, 4 runs (99 to 102 atoms): 461 to 702 s each on 16 vCPUs (AMD EPYC, Intel Xeon)."]}